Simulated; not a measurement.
{"formula": "CsTlMoBr6", "space_group": "P-31c", "property": "electric field gradients and quadrupole couplings", "method": {"name": "r²SCAN+U+rVV10 (U = 2.7 eV on Mo)", "program": "dft", "known_error": "In our tests on 74 crystals, none a known magnet or with a U, 83 quadrupole couplings lay typically 10% from the measured ones, but small ones can be far off, and in four salts with nearly degenerate d orbitals Fe's Mössbauer splittings were mostly 1.6 to 3 times too large."}, "notes": ["The gradients are for atoms at rest. Vzz is the tensor's principal value of largest size. A coupling is the size of eQVzz/h, for the isotope's tabulated quadrupole moment Q (Stone, IAEA, INDC(NDS)-0833, 2021).", "Spin–orbit coupling is left out, which can move the gradients at and beside Tl. In our tests it moved some heavy elements' by next to nothing, and Bi's in Bi₂Se₃ by over half.", "We haven't compared a gradient at Tl with measurement, so the known error doesn't cover it.", "The gradients are those of the magnetic state, whose order, uneven filling of the orbitals or slight distortion can give a site a gradient or an asymmetry that the structure's symmetry forbids. Where it makes a site's atoms differ, the largest is given. An NQR line leaves out the hyperfine field of that order, which would split it.", "The remaining notes are on the crystal's structure and ground state.", "r²SCAN+U+rVV10 can choose the wrong magnetic order, or give one to a crystal that really has none."], "caution": "The crystal's structure or ground state is in some doubt; see the notes after the results.", "structure": {"cell": {"a": 7.277, "c": 15.641}, "sites": [["Cs", "2b", 0, 0, 0], ["Tl", "2c", "1/3", "2/3", 0.25], ["Mo", "2d", "2/3", "1/3", 0.25], ["Br", "12i", 0.0387, 0.3799, 0.6523]], "relaxed_in": "r²SCAN+U+rVV10 (U = 2.7 eV on Mo)", "starting_structure": "a calculated one from the Alexandria database"}, "values": {"sites": {"Cs": {"Vzz_1e21_V_per_m2": -4.87, "asymmetry": 0.0, "isotope": "133Cs", "quadrupole_coupling_size_MHz": 0.404, "highest_NQR_line_MHz": 0.087}, "Tl": {"Vzz_1e21_V_per_m2": 6.39, "asymmetry": 0.0}, "Mo": {"Vzz_1e21_V_per_m2": -0.18, "asymmetry": 0.0, "isotope": "95Mo", "quadrupole_coupling_size_MHz": 0.096, "highest_NQR_line_MHz": 0.029}, "Br": {"Vzz_1e21_V_per_m2": -22.7, "asymmetry": 0.67, "Vzz_axis": "at 89° to its shortest bond (to Mo)", "isotope": "79Br", "quadrupole_coupling_size_MHz": 170, "highest_NQR_line_MHz": 90.8}}}, "ground_state": {"method": "r²SCAN+U+rVV10", "program": "dft", "energy_above_hull_meV_per_atom": 88, "magnetic_order": "ferromagnetic", "kind_of_order_is_decided_in_this_method": false}, "notes_on_the_results": {"notes": ["By Löwdin's projections, Br's p orbital along the axis of Vzz holds 1.93 electrons, and the two across it 1.71 each on average. These counts move charge from anions to cations, so they compare only between sites with like neighbours, and to about 0.03 electron. In our tests such counts followed large changes of a gradient, but not always those of about 10%.", "The remaining notes are on the crystal's structure and ground state.", "The magnetic order is undecided, since the lowest states are too close to rank with confidence.", "The gap depends on the order: in r²SCAN+U+rVV10 and on the same k-points, another state, with opposed spins and no net moment, has a gap that is 0.07 eV wider.", "The gap in r²SCAN+U+rVV10 may be too narrow, but a U on Mo or W can also open a gap in a crystal that is really a metal."]}, "run_times": {"this_property": ["r²SCAN+U+rVV10 single point with electric field gradients (18 atoms, 75 k-points, spin-polarised): 32 s on 16 vCPUs (Intel Xeon).", "r²SCAN+U+rVV10 single point (18 atoms, 75 k-points, spin-polarised): 42 s on 16 vCPUs (Intel Xeon).", "Together these used 20 vCPU-minutes."]}}